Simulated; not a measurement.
{"formula": "K3(B12H12)Br", "space_group": "R-3m", "property": "Bader charges", "method": {"name": "r²SCAN, with Bader's analysis of the density", "program": "our DFT code", "known_error": "In our tests on over 100 crystals, our DFT code's and VASP's mean charges of an element differed by 0.01 e in the median, and by about 0.3 e at most, in perchlorates, where our DFT code's match a calculation with all the electrons."}, "notes": ["A Bader charge is not an oxidation state: in a salt it's usually smaller, and in an alloy it also counts how the atoms share the space.", "Our own script averages the atoms' charges, and gives any maximum of the density on a bond between two like atoms of a non-metal or metalloid to those atoms.", "The remaining notes are on the crystal's structure and ground state.", "The gap in r²SCAN is typically 20 to 30% too narrow, by our tests."], "structure": {"cell": {"a": 9.975, "c": 11.077}, "sites": [["K", "9d", 0.5, 0, 0.5], ["B", "18h", 0.0591, 0.9409, 0.379], ["B", "18h", 0.0959, 0.9041, 0.5289], ["H", "18h", 0.1006, 0.8994, 0.293], ["H", "18h", 0.1638, 0.8362, 0.5513], ["Br", "3a", 0, 0, 0]], "relaxed_in": "r²SCAN", "starting_structure": "a calculated one from the Materials Project"}, "values": {"mean_charges_e": {"K": 0.89, "B": 0.5, "H": -0.65, "Br": -0.83}, "mean_basin_volumes_Å3": {"K": 22.2, "B": 6.7, "H": 10.7, "Br": 43.2}}, "ground_state": {"method": "r²SCAN", "program": "our DFT code", "energy_above_hull_meV_per_atom": 4, "magnetic_order": "none"}, "run_times": {"this_property": ["Our DFT code, r²SCAN single point with Bader charges (28 atoms, 128 k-points): 29 s on 4 vCPUs (AMD EPYC)."]}}